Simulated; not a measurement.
{"formula": "Co3Pt", "space_group": "P6_3/mmc", "property": "orbital make-up of the electronic states", "method": {"name": "r²SCAN, with Löwdin's projections of the states", "program": "our DFT code", "known_error": "In our tests on 61 crystals, our DFT code and VASP agreed within 0.05 eV on a centre and 1 point on a share nine times in ten, but another choice of orbitals often changes a share by 10 to 60% of itself, and typically moves a centre by 0.1 eV, or by 0.3 for an early metal's d and 0.7 for a metal's p."}, "notes": ["Our DFT code projects the states on free atoms' orbitals, made orthogonal by Löwdin's method, and our own script averages over energy, so counts and shares are approximate.", "A shell's centre is the mean energy of the middle 80% of its filled states, over all its element's atoms, and its marks are the means around their 10% and 90% points. Its count includes its share of the bonds, so a formally empty shell has one too.", "Energies are from the Fermi level, and states are counted down to −12 eV. A shell may have gaps between its marks, so its centre is a mean and needn't be a level. Weight in a distant band can pull a mark far out, and the centre too.", "Densities of states are of both spins, and are converged to about 5%, except beside narrow peaks and in dips. Those at the Fermi level are averaged over about 0.1 eV, so beside a steep edge they take in its tail.", "The rest of the states lies in shells that aren't named, such as most elements' outer s, or in no orbital, as between the atoms. Most metals' empty p shells aren't projected on, so their neighbours' counts and shares take in part of that weight.", "These states are calculated without spin–orbit coupling, which would split Pt 5d.", "The remaining notes are on the crystal's structure and ground state.", "r²SCAN can give a metal moments that are too large, or that the real one lacks, and can choose the wrong order."], "values": {"filled_shells": {"Co 3d": {"electrons_per_atom": 7.7, "centre_eV": -2.71, "lower_mark_eV": -5.1, "upper_mark_eV": -0.8}, "Pt 5d": {"electrons_per_atom": 9.1, "centre_eV": -3.89, "lower_mark_eV": -5.9, "upper_mark_eV": -1.3}}, "states_at_the_fermi_level_per_eV_per_atom": 0.49, "mean_states_per_eV_per_atom_in_ranges_from_the_fermi_level": {"−1.5 to 0 eV": 1.3, "−0.3 to 0 eV": 0.8, "0 to 0.3 eV": 0.38, "0 to 1.5 eV": 1.04}, "shares_at_the_fermi_level_percent": {"Co 3d": 71, "Pt 5d": 8, "the rest": 21}, "states_at_the_fermi_level_per_eV_per_atom_of_its_element": {"Co 3d": 0.47, "Pt 5d": 0.16}}, "structure": {"cell": {"a": 5.194, "c": 4.108}, "sites": [["Co", "6h", 0.8433, 0.6866, 0.25], ["Pt", "2c", "1/3", "2/3", 0.25]], "relaxed_in": "r²SCAN", "starting_structure": "a calculated one from the Materials Project"}, "ground_state": {"method": "r²SCAN", "program": "our DFT code", "energy_above_hull_meV_per_atom": 0, "magnetic_order": "ferromagnetic"}, "notes_on_the_results": {"notes": ["Within 1.5 eV of the Fermi level the density of states, per eV and atom and averaged over about 0.1 eV, is highest (2.14) at the lower end of that range. Within 1.5 eV of the Fermi level it is lowest (0.37) at +0.10 eV."]}, "run_times": {"this_property": ["Our DFT code, r²SCAN single point with density of states (8 atoms, 576 k-points, 3,600-point k-mesh for the density of states, spin-polarised): 32 s on 16 vCPUs (AMD EPYC)."]}}